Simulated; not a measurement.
{"formula": "BaPr2PdO5", "space_group": "P4/mbm", "property": "large polarons", "method": {"name": "r²SCAN, by Fröhlich's model and Feynman's solution of it, from the band masses, the Born charges and the vibrations at Γ", "program": "our DFT code", "known_error": "In our tests on six simple semiconductors and halides, the electrons' coupling lay within 20% of the value that follows from measurements in five (listed by Devreese, arXiv:cond-mat/0004497) and was half of it in CuCl (whose measured phonon we took from memory), and holes, edges of d or f bands and compounds of Pb, Bi or Po weren't tested; none of those tests used our PAW files with 4f in the core."}, "notes": ["With 4f held in the core, the band edges are those of the other electrons, and the real crystal may have a 4f level between them.", "Masses are in electron masses, at the polar phonons' energy from each band edge, and α is the Fröhlich coupling. The model leaves out short-range forces, which can trap a carrier whatever its α.", "Here k is in the reciprocal vectors of the cell that is given.", "The remaining notes are on the crystal's structure and ground state.", "Pr is calculated as trivalent, with its 4f electrons held in the core, so their moment and levels are left out. Its PAW file is pslibrary's, regenerated with an added f projector that was set by agreement with VASP.", "Pr's filled 4f level can really lie above the anions' bands, and narrow the gap greatly.", "The gap in r²SCAN is usually too narrow, unless a real 4f level lies inside it."], "structure": {"cell": {"a": 6.822, "c": 5.936}, "sites": [["Ba", "2a", 0, 0, 0], ["Pr", "4h", 0.1724, 0.6724, 0.5], ["Pd", "2d", 0, 0.5, 0], ["O", "2b", 0, 0, 0.5], ["O", "8k", 0.3596, 0.8596, 0.2481]], "relaxed_in": "r²SCAN", "starting_structure": "a measured one from the Crystallography Open Database"}, "values": {"electron_frohlich_coupling": 5.01, "electron_polaron_binding_meV": 250, "electron_polaron_mass_m_e": null, "hole_frohlich_coupling": null, "hole_polaron_binding_meV": null, "hole_polaron_mass_m_e": null, "mean_longitudinal_polar_phonon_meV": 46}, "ground_state": {"method": "r²SCAN", "program": "our DFT code", "energy_above_hull_meV_per_atom": 0, "magnetic_order_without_4f_moments": "none"}, "notes_on_the_results": {"notes": ["ε∞ is 5.22 and ε₀ is 24.3, and 1/ε∞ − 1/ε₀, as a mean over directions, is 0.151. The longitudinal polar modes that screen most lie between 17 and 84 meV. One mean stands for them only roughly.", "Electrons, at a point near k = (0.27, 0.26, 0.5): the conductivity mass is 3.3, and α uses ⟨√m⟩² = 3.5. Summed over the polar modes, α is 5.01, and with a mean phonon of 46 meV the length √(ħ/2mω) is 4.9 Å. The polaron is bound by 250 meV, and its mass is 24. With the band's anisotropy, the coupling adds to the polaron's mass, to first order, as α = 6.95 would in a round band. By direction and band, the masses run from about 1.1 to 22 or more, so one mass stands for them only roughly. The polaron's mass counts as no value, since at so strong a coupling it rises steeply with any error in α, and the carrier may trap itself.", "Holes, at Z: the conductivity mass is 5.0, and α uses ⟨√m⟩² = 4.7, over 4 bands. Summed over the polar modes, α is 5.85, and with a mean phonon of 46 meV the length √(ħ/2mω) is 4.2 Å. The polaron is bound by 302 meV, and its mass is 38. With the band's anisotropy, the coupling adds to the polaron's mass, to first order, as α = 6.76 would in a round band. The bands' mixing, which is left out, would make the polaron heavier. By direction and band, the masses run from about 1.9 to 31 or more, so one mass stands for them only roughly. The polaron's binding and mass are unsure, since so strongly coupled a carrier may well trap itself and hop, which a large polaron's model doesn't describe. The conductivity mass and the polaron's mass are unsure, since they depend on how the band is interpolated and averaged between the calculated directions. None of these numbers for the holes counts as a value, since in some directions their band turns back short of the energy at which its mass is fitted, so that the fitted masses jump from one direction to the next, and since in r²SCAN another valley at a point near k = (0.43, 0.43, 0.5), or a flat stretch of the band, lies within 0.05 eV of their edge, and the model leaves that out.", "Each band within 0.12 eV of an edge is calculated out to 0.4 Å⁻¹ from it, and interpolated smoothly between the calculated directions. The conductivity mass is from the carriers' mean squared speed in those bands, by Boltzmann's weights. Their kT is set to two fifths of the phonons' energy, so that a parabolic band's current would be carried at that energy.", "For the coupling and the range of masses, a band is taken as a parabola in each direction, which understates α and the polaron's mass where it flattens further out. Where it doesn't reach the phonons' energy, the parabola is fitted where it comes nearest to that, and is rough. In the coupling, a split-off band counts by its Boltzmann factor at 300 K, or is left out if it's over 0.04 eV away and flat in some direction. A polaron's mass is the conductivity mass times the factor that Feynman's whole solution gives for the ellipsoid that best fits its band."]}, "run_times": {"this_property": ["Our DFT code, r²SCAN DFPT Γ-point phonons, permittivity and Born charges with their ground state (18 atoms, 48 k-points, 96-point k-mesh for the field's response in a reduced basis): 4.2 min on 16 vCPUs (AMD EPYC).", "Our DFT code, r²SCAN single point with band energies, 2 runs (18 atoms, 36 k-points): 9 s (bands at 49 k-points) and 15 s (bands at 197 k-points) on 16 vCPUs (AMD EPYC).", "Our DFT code, r²SCAN single point with band energies, 4 runs (18 atoms, 36 k-points): from 6 s (bands at 13 k-points) to 12 s (bands at 3 k-points) on 4 vCPUs, summing to 34 s.", "Together these used 75 vCPU-minutes."]}}